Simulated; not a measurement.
{"formula": "Ni3Si", "space_group": "I4/mmm", "property": "plasma frequency and Fermi velocity", "method": {"name": "r²SCAN", "program": "The DFT code and BoltzTraP2 26.3.1", "known_error": "In our tests on 28 metals, its plasma frequencies missed the measured ones by 13% in the median and were mostly too high, most of all in the magnets Fe and FeSn, at 1.7 and 2.6 times the measured."}, "notes": ["BoltzTraP2 interpolated the bands from 244 irreducible k-points. The sums over the Fermi surface are at 300 K, without spin–orbit coupling. The plasma frequency is Drude's, unscreened. All electrons are taken to have one mean free path λ, which isn't calculated. Correlations that make electrons heavier are left out.", "These are the figures of the magnetic order that is given, and can change much with that order."], "caution": "The crystal's structure or ground state is in some doubt; see the notes after the results.", "structure": {"cell": {"a": 3.486, "c": 13.766}, "sites": [["Ni", "4c", 0, 0.5, 0], ["Ni", "4d", 0, 0.5, 0.25], ["Ni", "4e", 0, 0, 0.1235], ["Si", "4e", 0, 0, 0.3724]], "relaxed_in": "r²SCAN", "starting_structure": "a calculated one from the Alexandria database"}, "values": {"plasma_frequency_eV": 3.79, "rms_fermi_velocity_1e5_m_per_s": 2.28, "resistivity_times_mean_free_path_1e-16_ohm_m2": 10.2, "lowest_plasma_frequency_eV": 3.55, "highest_plasma_frequency_eV": 4.24, "resistivity_times_mean_free_path_along_best_axis_1e-16_ohm_m2": 9.24, "resistivity_times_mean_free_path_along_worst_axis_1e-16_ohm_m2": 10.8, "spin_polarisation_of_current_percent": 41}, "ground_state": {"method": "r²SCAN", "program": "dft", "energy_above_hull_meV_per_atom": 50, "magnetic_order": "ferromagnetic", "kind_of_order_is_decided_in_this_method": false}, "notes_on_the_results": {"notes": ["The plasma frequency is 3.55 eV in the ab plane and 4.24 along c, with a root mean square of 3.79.", "The resistivity times λ is 10.8 × 10⁻¹⁶ Ω m² in the ab plane and 9.24 along c, with a harmonic mean of 10.2.", "The mean plasma frequency is 3.19 eV for the majority spin and 2.06 eV for the minority spin, which add in squares. In these sums the two spins have 0.21 and 0.89 states per eV and atom, with root-mean-square velocities of 4.39 and 1.38 × 10⁵ m/s. With one relaxation time, the current's spin polarisation is 41%, in favour of the majority spin.", "The remaining notes are on the crystal's structure and ground state.", "The crystal lies 50 meV per atom above another structure of this formula, one from the Materials Project in space group Pm-3m.", "The magnetic order is undecided, since the lowest states are too close to rank with confidence. DFT often gives a metal weak moments that the real one lacks, so this one's may not be real."]}, "run_times": {"this_property": ["r²SCAN single point with band energies, 3 runs (8 atoms, 1,125 k-points, spin-polarised): from 11 s (bands at 108 k-points) to 19 s (bands at 320 k-points) on 16 vCPUs (AMD EPYC), summing to 41 s.", "BoltzTraP2, band interpolation and Boltzmann transport, 2 runs (8 atoms, 14 bands): 7 s (108 irreducible k-points) and 7 s (244 irreducible k-points) on 4 vCPUs (Intel Xeon).", "Together these used 12 vCPU-minutes."]}}